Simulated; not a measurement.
{"material": "Yb on InAlP₂(110)", "family": "semiconductors under one contact", "design": {"semiconductor": "InAlP2", "face": "(110)", "contact": "Yb"}, "name": "Yb on InAlP₂(110)", "semiconductor": "InAlP2", "semiconductor_face": "(110)", "contact": "Yb", "contact_structure": "fcc", "contact_space_group": "Fm-3m", "spin": "none, so any magnetic order is left out", "terminating_element": null, "segregated_element": null, "method": "Periodic cells of alternating semiconductor and contact, each with two interfaces and its own orientation of the contact, which takes the strain. The learned potential PET-MAD chose each cell's endings and arrangement. The DFT code then relaxed all but the semiconductor's middle in r²SCAN (PAW, 480 eV). A barrier joins r²SCAN's Fermi level to the bulk's HSE06 band edges through the electrostatic potential in that middle, with spin–orbit coupling in the valence edge. It and the interface energy are means of the cell's two interfaces. The interface energy is against the bulk semiconductor and the strained contact, whose strain energy is the learned potential's, at the chemical potentials given, which are in the middle of any range that is left free, and against the pure element for any added atoms. That with no reservoir has each cell at the potentials that favour it least, of those that the two crystals allow with the difference between the two mixed elements held as given. A relaxation has settled once its forces are under 0.12 eV/Å and the next step promises under 0.03 eV, or once they are under 0.35 eV/Å and two steps have gained under 0.03 eV.", "check_against_measurements": {"summary": "The calculated electron barriers were compared with 84 published values, for cleanly laid metals and a few silicides on 16 semiconductors, and their difference between two semiconductors under one contact was 0.42 eV off (root mean square), or 0.38 eV without two partly finished cases. Diamond, SiC, GaN and ZnO were then set aside, as their barriers had been 0.6 to 1.2 eV off in separate checks of changing the contact, and on the other eleven it was 0.30 eV off, against 0.58 eV for predicting none, with barriers that were 0.16 eV too low on average, and nearly 0.4 eV on ZnS, ZnTe and CdTe. The difference between two contacts on one III–V crystal was worse than predicting none, and so was that between two nitrides or other such compounds on Si or Ge. On Ge, counting a later comparison, six of the seven contacts that were calculated under 0.35 eV measure 0.49 to 0.60. The ordered alloys, InAs, GaSb, AlSb, AlP, BP, BAs, BeTe, CdSe, the polar faces of CdS, compound contacts on any of these but Si and Ge, hole barriers, interface energies and the effect of changing the face are unchecked.", "properties": {"electron barrier": {"bar": "missed, with an error in a change of 0.42 eV, against a bar of 0.40 and 1.50 for predicting no change, once two partly finished cases are counted", "least_change_taken_as_resolved": "0.45 eV"}}, "failed": {"a barrier's change between two contacts on one III–V crystal": "an error in a change of 0.22 eV, against a bar of 0.40 and 0.17 for predicting no change", "a barrier's change between two nitrides or other such compounds on Si or Ge": "an error in a change of 0.36 eV, against a bar of 0.40 and 0.26 for predicting no change"}}, "electron_barrier_eV": 0.88, "hole_barrier_eV": 1.36, "hse06_band_gap_eV": 2.23, "values_are": "means over the cells", "cells_without_a_result": 0, "barrier_standard_error_eV": 0.14, "barrier_standard_error_is": "from the 0.14 eV by which such a contact's cells usually scatter", "chemical_potentials_against_the_elements_eV": {"In": -0.36, "Al": -1.1, "P": -0.36, "Yb": 0.0}, "cells": [{"contact_face": "(110)", "contact_strains_percent": [-5.2, -5.5], "area_angstrom2": 68.5, "formula": "Al19In19P43Yb29", "electron_barrier_eV": 0.88, "hole_barrier_eV": 1.36, "rough_electron_barriers_at_the_semiconductors_upper_and_lower_faces_from_the_field_in_its_middle_eV": [0.75, 1.0], "k_mesh": [4, 4, 1], "largest_force_eV_per_angstrom": 0.1, "relaxation_settled": false, "thickest_mixed_layer_angstrom": 5.9, "contact_atoms": 29, "contact_atoms_over_3.6_angstrom_from_the_semiconductors": 2, "structure_from_the_learned_potential": {"lattice_angstrom": [[4.012, 5.692, 0.0], [-8.024, 5.692, 0.0], [-3.474, -1.604, 42.458]], "species": ["P", "In", "Yb", "P", "Yb", "Yb", "Yb", "Yb", "In", "P", "P", "Yb", "Al", "Yb", "In", "Yb", "P", "P", "Yb", "P", "P", "P", "Al", "Al", "Al", "In", "In", "In", "P", "P", "P", "Al", "P", "Al", "P", "Al", "P", "In", "In", "In", "P", "P", "P", "Al", "P", "Al", "P", "Al", "P", "In", "In", "In", "P", "P", "P", "Al", "P", "Al", "P", "Al", "P", "In", "In", "In", "P", "P", "P", "Al", "P", "Al", "P", "Al", "P", "In", "P", "P", "P", "In", "In", "Al", "P", "Al", "P", "Al", "Yb", "P", "Yb", "P", "P", "Yb", "Yb", "P", "Yb", "P", "Yb", "Yb", "Yb", "In", "Yb", "Yb", "Yb", "Yb", "Yb", "Yb", "Yb", "Yb", "Yb", "Yb", "Yb", "Yb"], "cartesian_positions_angstrom": [[1.109, 3.096, -18.4], [-2.79, 5.465, -18.41], [-1.103, 8.454, -17.988], [-3.274, 10.534, -17.13], [-0.119, 1.69, -16.133], [-4.386, 7.911, -16.399], [0.89, 5.186, -16.402], [-2.834, 4.116, -15.252], [-1.309, 7.258, -14.851], [1.756, 2.902, -14.336], [1.656, 7.041, -14.236], [-6.232, 4.89, -14.303], [1.903, 4.956, -13.062], [-4.06, 7.845, -12.388], [-1.262, 5.212, -12.681], [-0.111, 2.178, -12.234], [-3.967, 5.018, -12.433], [-3.996, 10.622, -12.093], [0.112, 8.037, -11.916], [-6.011, 7.142, -10.162], [-2.012, 7.044, -10.165], [2.009, 7.021, -10.036], [-4.054, 5.707, -10.074], [-3.958, 11.429, -9.886], [-0.004, 5.632, -9.954], [-5.987, 8.513, -8.055], [-1.994, 8.495, -8.063], [-2.044, 2.842, -8.022], [-4.033, 4.406, -8.066], [-3.985, 10.06, -7.978], [-0.002, 4.337, -7.991], [-4.012, 5.692, -6.018], [-2.006, 6.986, -6.018], [-8.024, 5.692, -6.018], [-6.018, 6.986, -6.018], [0.0, 5.692, -6.018], [2.006, 6.986, -6.018], [-2.006, 8.538, -4.012], [2.006, 2.846, -4.012], [-2.006, 2.846, -4.012], [-4.012, 4.398, -4.012], [-4.012, 10.09, -4.012], [0.0, 4.398, -4.012], [-4.012, 5.692, -2.006], [-2.006, 6.986, -2.006], [-8.024, 5.692, -2.006], [-6.018, 6.986, -2.006], [0.0, 5.692, -2.006], [2.006, 6.986, -2.006], [-2.006, 8.538, 0.0], [2.006, 2.846, 0.0], [-2.006, 2.846, 0.0], [-4.012, 4.398, 0.0], [-4.012, 10.09, 0.0], [0.0, 4.398, 0.0], [-4.012, 5.692, 2.006], [-2.006, 6.986, 2.006], [-8.024, 5.692, 2.006], [-6.018, 6.986, 2.006], [0.0, 5.692, 2.006], [2.006, 6.986, 2.006], [-2.006, 8.538, 4.012], [2.006, 2.846, 4.012], [-2.006, 2.846, 4.012], [-4.012, 4.398, 4.012], [-4.012, 10.09, 4.012], [0.0, 4.398, 4.012], [-4.012, 5.692, 6.018], [-2.006, 6.986, 6.018], [-8.024, 5.692, 6.018], [-6.018, 6.986, 6.018], [0.0, 5.692, 6.018], [2.006, 6.986, 6.018], [1.97, 3.011, 7.892], [-3.964, 10.142, 8.068], [-0.046, 4.486, 8.047], [-3.952, 4.256, 8.033], [-1.962, 8.424, 8.11], [-1.846, 2.672, 8.168], [-0.454, 0.724, 9.477], [-6.165, 7.264, 9.936], [-4.357, 5.697, 9.89], [-2.078, 6.836, 10.211], [-0.158, 5.002, 10.404], [-3.985, 9.065, 11.105], [2.152, 5.629, 11.23], [0.575, 8.109, 11.365], [-5.189, 4.654, 11.857], [-0.947, 3.654, 12.263], [-7.148, 6.934, 12.6], [-2.702, 5.954, 12.866], [-4.547, 8.295, 14.142], [1.283, 4.8, 13.763], [-0.479, 7.007, 14.701], [-1.776, 9.544, 14.411], [-1.934, 2.808, 15.179], [-3.079, 6.483, 16.326], [0.372, 5.423, 16.886], [-1.684, 5.254, 19.429], [1.495, 1.881, 16.346], [-4.691, 3.118, 17.918], [-0.319, -1.101, 16.715], [-1.675, 1.496, 19.278], [-6.193, 5.752, 20.142], [1.556, 3.703, 19.597], [-3.307, 8.065, 20.987], [-1.301, -1.015, 23.138], [-4.946, 0.478, 23.109], [0.028, 2.387, 22.779], [-3.584, 3.636, 22.183]]}, "structure_relaxed_in_r2scan": {"lattice_angstrom": [[4.012, 5.692, 0.0], [-8.024, 5.692, 0.0], [-3.601, -1.996, 41.025]], "species": ["P", "In", "Yb", "P", "Yb", "Yb", "Yb", "Yb", "In", "P", "P", "Yb", "Al", "Yb", "In", "Yb", "P", "P", "Yb", "P", "P", "P", "Al", "Al", "Al", "In", "In", "In", "P", "P", "P", "Al", "P", "Al", "P", "Al", "P", "In", "In", "In", "P", "P", "P", "Al", "P", "Al", "P", "Al", "P", "In", "In", "In", "P", "P", "P", "Al", "P", "Al", "P", "Al", "P", "In", "In", "In", "P", "P", "P", "Al", "P", "Al", "P", "Al", "P", "In", "P", "P", "P", "In", "In", "Al", "P", "Al", "P", "Al", "Yb", "P", "Yb", "P", "P", "Yb", "Yb", "P", "Yb", "P", "Yb", "Yb", "Yb", "In", "Yb", "Yb", "Yb", "Yb", "Yb", "Yb", "Yb", "Yb", "Yb", "Yb", "Yb", "Yb"], "cartesian_positions_angstrom": [[1.084, 3.431, -17.883], [-2.832, 5.841, -17.692], [-1.287, 8.854, -17.811], [-3.051, 10.823, -16.789], [-0.1, 1.763, -15.87], [-4.521, 8.505, -16.164], [0.427, 5.466, -15.99], [-2.981, 3.715, -15.042], [-1.812, 7.405, -14.87], [1.854, 2.476, -14.047], [1.877, 6.858, -14.06], [-6.04, 5.147, -14.111], [2.078, 4.688, -13.101], [-3.977, 7.712, -12.266], [-1.101, 5.014, -12.948], [-0.132, 2.004, -12.166], [-3.817, 4.823, -12.372], [-3.86, 10.449, -12.064], [0.077, 7.827, -12.011], [-5.988, 7.048, -10.188], [-1.996, 7.018, -10.177], [1.99, 6.961, -10.112], [-4.003, 5.608, -10.062], [-3.955, 11.344, -9.9], [-0.041, 5.562, -10.029], [-5.996, 8.474, -8.098], [-1.998, 8.481, -8.091], [-2.03, 2.792, -8.076], [-4.016, 4.372, -8.034], [-4.001, 10.039, -7.96], [-0.001, 4.328, -8.013], [-4.012, 5.692, -6.018], [-2.006, 6.986, -6.018], [-8.024, 5.692, -6.018], [-6.018, 6.986, -6.018], [0.0, 5.692, -6.018], [2.006, 6.986, -6.018], [-2.006, 8.538, -4.012], [2.006, 2.846, -4.012], [-2.006, 2.846, -4.012], [-4.012, 4.398, -4.012], [-4.012, 10.09, -4.012], [0.0, 4.398, -4.012], [-4.012, 5.692, -2.006], [-2.006, 6.986, -2.006], [-8.024, 5.692, -2.006], [-6.018, 6.986, -2.006], [0.0, 5.692, -2.006], [2.006, 6.986, -2.006], [-2.006, 8.538, 0.0], [2.006, 2.846, 0.0], [-2.006, 2.846, 0.0], [-4.012, 4.398, 0.0], [-4.012, 10.09, 0.0], [0.0, 4.398, 0.0], [-4.012, 5.692, 2.006], [-2.006, 6.986, 2.006], [-8.024, 5.692, 2.006], [-6.018, 6.986, 2.006], [0.0, 5.692, 2.006], [2.006, 6.986, 2.006], [-2.006, 8.538, 4.012], [2.006, 2.846, 4.012], [-2.006, 2.846, 4.012], [-4.012, 4.398, 4.012], [-4.012, 10.09, 4.012], [0.0, 4.398, 4.012], [-4.012, 5.692, 6.018], [-2.006, 6.986, 6.018], [-8.024, 5.692, 6.018], [-6.018, 6.986, 6.018], [0.0, 5.692, 6.018], [2.006, 6.986, 6.018], [1.965, 3.007, 7.925], [-3.968, 10.155, 8.098], [-0.047, 4.504, 8.092], [-3.943, 4.275, 8.046], [-1.958, 8.43, 8.135], [-1.848, 2.659, 8.198], [-0.42, 0.711, 9.532], [-6.12, 7.257, 9.991], [-4.314, 5.678, 9.938], [-2.077, 6.862, 10.294], [-0.151, 5.036, 10.456], [-3.968, 9.048, 11.109], [2.21, 5.616, 11.3], [0.611, 8.039, 11.518], [-5.095, 4.619, 11.888], [-0.919, 3.645, 12.297], [-7.076, 6.908, 12.56], [-2.658, 5.902, 12.834], [-4.457, 8.3, 14.048], [1.311, 4.757, 13.697], [-0.376, 7.076, 14.49], [-1.762, 9.475, 14.307], [-1.833, 2.765, 15.013], [-2.874, 6.562, 16.106], [0.384, 5.485, 16.626], [-1.693, 5.23, 19.109], [1.726, 1.649, 16.043], [-4.527, 3.11, 17.592], [-0.286, -1.239, 16.533], [-1.733, 1.289, 18.983], [-6.128, 5.846, 19.754], [1.232, 3.563, 18.918], [-3.399, 8.253, 19.983], [-1.407, -0.982, 22.188], [-5.243, 0.803, 22.391], [-0.3, 2.744, 22.054], [-3.695, 3.603, 21.483]]}}], "run_times": ["structure search with the learned potential PET-MAD, 3 runs (110 to 187 atoms): 469 to 686 s each on 16 vCPUs (AMD EPYC, Intel Xeon).", "r²SCAN relaxation (110 atoms): 5,190 s on 16 vCPUs (Intel Xeon).", "r²SCAN single point (110 atoms): 2,506 s on 16 vCPUs (AMD EPYC)."]}